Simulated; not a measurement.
{"formula": "La2GeS", "space_group": "R-3m", "property": "plasma frequency and Fermi velocity", "method": {"name": "r²SCAN+rVV10", "program": "The DFT code and BoltzTraP2 26.3.1", "known_error": "In our tests on 28 metals, its plasma frequencies missed the measured ones by 13% in the median and were mostly too high, most of all in the magnets Fe and FeSn, at 1.7 and 2.6 times the measured."}, "notes": ["BoltzTraP2 interpolated the bands from 3818 irreducible k-points. The sums over the Fermi surface are at 300 K, without spin–orbit coupling. The plasma frequency is Drude's, unscreened. All electrons are taken to have one mean free path λ, which isn't calculated. Correlations that make electrons heavier are left out."], "caution": "Some of these results are doubtful; see the notes after them.", "values": {"plasma_frequency_eV": 1.49, "rms_fermi_velocity_1e5_m_per_s": 3.27, "resistivity_times_mean_free_path_1e-16_ohm_m2": 80.4, "lowest_plasma_frequency_eV": 1.19, "highest_plasma_frequency_eV": 1.61, "resistivity_times_mean_free_path_along_best_axis_1e-16_ohm_m2": 67.8, "resistivity_times_mean_free_path_along_worst_axis_1e-16_ohm_m2": 128}, "structure": {"cell": {"a": 4.318, "c": 20.967}, "sites": [["La", "6c", 0, 0, 0.2501], ["Ge", "3a", 0, 0, 0], ["S", "3b", 0, 0, 0.5]], "relaxed_in": "r²SCAN+rVV10", "starting_structure": "a calculated one from the Alexandria database"}, "ground_state": {"method": "r²SCAN+rVV10", "program": "dft", "energy_above_hull_meV_per_atom": 37, "magnetic_order": "none"}, "notes_on_the_results": {"notes": ["The plasma frequency is 1.61 eV in the ab plane and 1.19 along c, with a root mean square of 1.49. On their own k-mesh, these sums have 0.22 states per eV and atom at the Fermi level.", "The resistivity times λ is 67.8 × 10⁻¹⁶ Ω m² in the ab plane and 128 along c, with a harmonic mean of 80.4.", "In this method it has few carriers, whose number rests on a slight overlap of the bands, so these figures are only rough.", "The remaining notes are on the crystal's structure and ground state.", "The crystal lies 37 meV per atom above another structure of this formula, one from Alexandria in space group I4_1/amd."]}, "run_times": {"this_property": ["r²SCAN+rVV10 single point with band energies, 2 runs (4 atoms, 500 k-points): 12 s (bands at 98 k-points) and 13 s (bands at 213 k-points) on 4 vCPUs (Intel Xeon).", "r²SCAN+rVV10 single point with band energies, 7 runs (4 atoms, 500 k-points): from 8 s (bands at 320 k-points) to 31 s (bands at 3,818 k-points) on 16 vCPUs (Intel Xeon), summing to 89 s.", "BoltzTraP2, band interpolation and Boltzmann transport, 4 runs (4 atoms, 3 bands): from 5 s (512 irreducible k-points) to 12 s (1,248 irreducible k-points) on 4 vCPUs (AMD EPYC), summing to 29 s.", "BoltzTraP2, band interpolation and Boltzmann transport (4 atoms, 3 bands, 3,818 irreducible k-points): 52 s on 32 vCPUs (Intel Xeon).", "Together these used 55 vCPU-minutes."]}}